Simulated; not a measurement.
{"formula": "TmTaO4", "space_group": "P2/c", "property": "Bader charges", "method": {"name": "r²SCAN, with Bader's analysis of the density", "program": "our DFT code", "known_error": "In our tests on ten compounds of lanthanides with 4f in the core, our DFT code's charge on the lanthanide was 0.03 to 0.08 e higher than VASP's, and no other element's differed by more."}, "notes": ["Sites are numbered by element in the order of the structure's list, and are given only where an element's atoms differ by 0.05 e or more.", "A Bader charge is not an oxidation state: in a salt it's usually smaller, and in an alloy it also counts how the atoms share the space.", "Our own script averages the atoms' charges, and gives any maximum of the density on a bond between two like atoms of a non-metal or metalloid to those atoms.", "The values leave out spin–orbit coupling.", "The remaining notes are on the crystal's structure and ground state.", "Tm is calculated as trivalent, with its 4f electrons held in the core, so their moment and levels are left out. Its PAW file is pslibrary's, regenerated with an added f projector that was set by agreement with VASP.", "Tm's empty 4f level may really lie below the conduction band, and narrow the gap.", "The gap in r²SCAN is usually too narrow, unless a real 4f level lies inside it.", "The ground state's values with spin–orbit coupling are our DFT code's without it, plus the changes that VASP finds in r²SCAN, since our DFT code can't add it with our PAW files that hold 4f electrons in the core."], "structure": {"cell": {"a": 5.058, "b": 5.388, "c": 5.244, "beta": 96.21}, "sites": [["Tm", "2e", 0, 0.2339, 0.25], ["Ta", "2f", 0.5, 0.6988, 0.25], ["O", "4g", 0.2485, 0.0793, 0.5942], ["O", "4g", 0.2647, 0.437, 0.9923]], "relaxed_in": "r²SCAN", "starting_structure": "a calculated one from the Materials Project"}, "values": {"mean_charges_e": {"Tm": 2.27, "Ta": 2.98, "O": -1.31}, "charges_of_unlike_sites_e": {"O1": -1.28, "O2": -1.35}, "mean_basin_volumes_Å3": {"Tm": 11.7, "Ta": 9.3, "O": 12.5}}, "ground_state": {"method": "r²SCAN", "program": "our DFT code", "energy_above_hull_meV_per_atom": 0, "magnetic_order_without_4f_moments": "none"}, "run_times": {"this_property": ["Our DFT code, r²SCAN single point with Bader charges (12 atoms, 280 k-points): 25 s on 4 vCPUs (AMD EPYC)."]}}